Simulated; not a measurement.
{"formula": "Y2Co4Ge3P", "space_group": "P4mm", "property": "Bader charges", "method": {"name": "r²SCAN, with Bader's analysis of the density", "program": "our DFT code", "known_error": "In our tests on over 100 crystals, our DFT code's and VASP's mean charges of an element differed by 0.01 e in the median, and by about 0.3 e at most, in perchlorates, where our DFT code's match a calculation with all the electrons."}, "notes": ["Sites are numbered by element in the order of the structure's list, and are given only where an element's atoms differ by 0.05 e or more.", "A Bader charge is not an oxidation state: in a salt it's usually smaller, and in an alloy it also counts how the atoms share the space.", "Our own script averages the atoms' charges, and gives any maximum of the density on a bond between two like atoms of a non-metal or metalloid to those atoms.", "Electrons between the atoms, as in an electride, count as an atom's unless the density has a maximum there.", "The remaining notes are on the crystal's structure and ground state.", "r²SCAN puts the magnetic metals Cr, Fe and Co too low in energy beside many of their compounds, so one that has been made can seem unstable, most of all where that element is among its competing phases.", "r²SCAN can give a metal moments that are too large, or that the real one lacks, and can choose the wrong order."], "caution": "The crystal's structure or ground state is in some doubt; see the notes after the results.", "structure": {"cell": {"a": 3.925, "c": 9.815}, "sites": [["Y", "1a", 0, 0, 0], ["Y", "1b", 0.5, 0.5, 0.4883], ["Co", "2c", 0.5, 0, 0.2318], ["Co", "2c", 0.5, 0, 0.7467], ["Ge", "1a", 0, 0, 0.3596], ["Ge", "1a", 0, 0, 0.6215], ["Ge", "1b", 0.5, 0.5, 0.8709], ["P", "1b", 0.5, 0.5, 0.1289]], "relaxed_in": "r²SCAN", "starting_structure": "a calculated one, made by putting other elements into a structure from the Materials Project or the Crystallography Open Database and relaxing it with the learned potential PET-OMat"}, "values": {"mean_charges_e": {"Y": 1.73, "Co": -0.24, "Ge": -0.52, "P": -0.93}, "charges_of_unlike_sites_e": {"Co1": -0.17, "Co2": -0.31, "Ge1": -0.6, "Ge2": -0.54, "Ge3": -0.42}, "mean_basin_volumes_Å3": {"Y": 14.6, "Co": 13.0, "Ge": 17.6, "P": 17.1}}, "ground_state": {"method": "r²SCAN", "program": "our DFT code", "energy_above_hull_meV_per_atom": 6, "magnetic_order": "ferromagnetic", "kind_of_order_is_decided_in_this_method": false}, "notes_on_the_results": {"notes": ["The remaining notes are on the crystal's structure and ground state.", "The magnetic order is undecided, since the lowest states are too close to rank with confidence."]}, "run_times": {"this_property": ["Our DFT code, r²SCAN single point with Bader charges (10 atoms, 784 k-points, spin-polarised): 67 s on 16 vCPUs (AMD EPYC)."]}}